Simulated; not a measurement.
{"formula": "Bi2OsO6", "space_group": "P-1", "property": "magnetic ground state among collinear orders", "method": {"name": "r²SCAN", "program": "dft", "known_error": "On oxides and halides that come out as metals without a U in our tests, it told rightly whether a magnet has a net moment or is an antiferromagnet in 25 of 44, and gave moments to 32 of 38 that have no magnetic order. Its competing phases and elements may have used any of our builds. Put on one zero, their energies agreed within 0.13 meV per atom in nine of ten, but about one magnetic run in fifty ended in another state."}, "notes": ["The moments are spins alone, and a site's is that within a sphere whose radius is about 0.4 of its atom's shortest bond. That holds only a third to three quarters of a 4d or 5d ion's spin.", "A label such as Os2 counts that element's sites, in the structure's order.", "The values with spin–orbit coupling rest on a further run, with no atom moved and the spins started along c. All the others leave it out.", "Without a U, r²SCAN can turn an insulating oxide or halide with moments into a metal.", "The magnetic orders were compared without spin–orbit coupling, which is strong on Os, and can change which is lowest.", "r²SCAN can give a metal moments that are too large, or that the real one lacks, and can choose the wrong order."], "caution": "Some of these results are doubtful; see the notes after them.", "structure": {"cell": {"a": 5.294, "b": 5.311, "c": 8.758, "alpha": 89.93, "beta": 72.42, "gamma": 89.8}, "sites": [["Bi", "2i", 0.1688, 0.4814, 0.6567], ["Bi", "2i", 0.3251, 0.9814, 0.3432], ["Os", "1a", 0, 0, 0], ["Os", "1e", 0.5, 0.5, 0], ["O", "2i", 0.0003, 0.25, 0.4994], ["O", "2i", 0.0859, 0.0616, 0.7761], ["O", "2i", 0.2389, 0.252, 0.0183], ["O", "2i", 0.2731, 0.7521, 0.9578], ["O", "2i", 0.3629, 0.5617, 0.2238], ["O", "2i", 0.4987, 0.25, 0.5026]], "relaxed_in": "r²SCAN", "starting_structure": "a calculated one from the Alexandria database"}, "values": {"magnetic_order": "antiferromagnetic", "kind_of_order_is_decided_in_this_method": true, "net_moment_μB_per_formula_unit": 0.0, "site_moments_μB": {"Os2": [0.45, -0.45], "Os1": [0.45, -0.45], "O5": [0.15, -0.15], "O2": [0.15, -0.15]}, "with_spin_orbit": {"sizes_of_spin_moments_μB": {"Os": 0.37, "O": {"from": 0.0, "to": 0.13}}}, "without_it_on_the_same_k_points": {"sizes_of_spin_moments_μB": {"Os": 0.45, "O": {"from": 0.0, "to": 0.16}}}, "list_of_orders": [{"order": "the ground state's order (spins opposed in 1/4 of the Os–Os pairs at 3.76 Å and 1/4 at 8.76 Å)", "energy_meV_per_magnetic_atom": -0.2}, {"order": "parallel spins", "energy_meV_per_magnetic_atom": 0}, {"order": "spins opposed in none of the Os–Os pairs at 3.76 Å and all at 8.76 Å (0.6 μB on Os)", "energy_meV_per_magnetic_atom": 1.4}, {"order": "spins opposed in half of the Os–Os pairs at 3.76 Å and half at 8.76 Å", "energy_meV_per_magnetic_atom": 16.0}, {"order": "spins opposed in all of the Os–Os pairs at 3.76 Å and all at 8.76 Å", "energy_meV_per_magnetic_atom": 49}]}, "ground_state": {"method": "r²SCAN", "program": "dft", "energy_above_hull_meV_per_atom": 0}, "notes_on_the_results": {"notes": ["By their coarse meshes of k-points, the list's energies can be several meV off.", "The crystal's structure is within 0.1 Å of space group C2/c.", "The crystal's relaxation began in space group Cmce with 18 atoms in the primitive cell, and didn't keep that symmetry.", "Spins are opposed in 1/4 of the Os1–Os2 pairs at 3.75 Å and in half of the Os1–Os1 pairs at 5.30 Å. The spins form (111) layers 3.7 Å apart, two up and two down. The pairs that O bridges at over 140° are Os–O–Os at 3.75 Å (159 to 171°), 1/4 opposed.", "This is the lowest state found from ten collinear starts. The list's distances and energies, per Os, are from rougher runs with fewer k-points, on the structure relaxed from parallel spins. With the two compared states relaxed and with the full k-points, this state lies 4.5 meV per Os below parallel spins. The list leaves out further states, from +16.3 up."]}}